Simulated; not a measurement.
{"material": "amorphous Hf₀.₇Lu₀.₃O₁.₈₅ on Si", "family": "amorphous insulators on silicon, germanium and other cubic channels", "design": {"channel": "Si", "host": "Hf", "guest": "Lu", "share": 0.3, "nitrogen": 0}, "what": "one cell of amorphous Hf₀.₇Lu₀.₃O₁.₈₅", "formula": "Hf24Lu10O63", "method": "Quenched from the melt with the learned potential PET-MAD, which also gave the vibrations, and relaxed with its cell in r²SCAN (our DFT code). The gap with vibrations is from one snapshot, so its difference from the gap at rest is noisy. A gap is at Γ. It passes over one filled level for every 20 anions, and up to as many empty ones that are spread over fewer than ten atoms. The optical permittivity is from r²SCAN in VASP.", "check_against_measurements": {"summary": "This method failed its check, against internal photoemission from one group on 12 channels and photoemission from seven groups on silicon. Between channels, a change in the insulator's conduction edge over the channel's valence edge was 0.68 eV off (root mean square), where 0.5 was allowed and predicting no change gives 0.70. A change of insulator was 0.69 eV off for electrons, against 0.64, and 0.87 for holes, against 0.92. Without silica, both were about twice as far off as predicting no change. Against internal photoemission, the conduction edges of insulators other than silica lay 0.5 eV too low on silicon, on average, and 0.5 eV too high on germanium. Barriers for holes were 0.7 eV too high on average, and Al₂O₃'s and HfO₂'s on silicon 0.9 to 2.3 eV too high. Nine of the alloy channels weren't compared, SiGe among them. The channel's gap, which the barrier for electrons subtracts, is unchecked, as are the density, the permittivity and the bonds.", "properties": {}}, "caveats": ["By our own rule, a cell is partly crystallised if its cations' strongest Bragg peak is over half a perfect crystal's. Glassy ones have 0.15 to 0.4 of it, and some lie between.", "The hybrid's gaps of these glasses can miss those of real films by about 2 eV either way. Silica's is 9.9 eV against a measured 8.9 (Afanas'ev and Stesmans, 2000)."], "quench_ps": 13.8, "partly_crystallised": false, "density_g_cm3": 9.456, "optical_permittivity_zz": 4.165, "gap_ev": {"r2scan": 4.582, "hse06": 5.669, "dielectric_dependent_pbe0": 6.322, "dielectric_dependent_pbe0_with_vibrations": 6.068}, "cations": {"Hf": {"anions_around": 6.25, "median_bond_angstrom": 2.086}, "Lu": {"anions_around": 7.3, "median_bond_angstrom": 2.297}}, "largest_force_left_ev_angstrom": 0.036, "structure_from_learned_potential": {"lattice_angstrom": [[10.758, 0.0, 0.0], [0.0, 10.758, 0.0], [0.0, 0.0, 10.758]], "sites_fractional": [["O", 0.0378, 0.5326, 0.048], ["Hf", 0.8767, 0.4003, 0.4166], ["Hf", 0.9438, 0.1772, 0.8039], ["Hf", 0.4958, 0.9564, 0.8904], ["O", 0.3395, 0.449, 0.6826], ["O", 0.0145, 0.8908, 0.5341], ["O", 0.4314, 0.6256, 0.0993], ["Hf", 0.0345, 0.4704, 0.8737], ["O", 0.7546, 0.8939, 0.2631], ["Lu", 0.2792, 0.0166, 0.6328], ["O", 0.9117, 0.8536, 0.8417], ["O", 0.268, 0.5715, 0.2863], ["Hf", 0.6075, 0.1372, 0.6843], ["O", 0.9289, 0.7039, 0.625], ["O", 0.0985, 0.9315, 0.0964], ["O", 0.3092, 0.3582, 0.1599], ["O", 0.7424, 0.8754, 0.5107], ["Lu", 0.9064, 0.6027, 0.1947], ["O", 0.9971, 0.2371, 0.4554], ["O", 0.1934, 0.8546, 0.7403], ["O", 0.0737, 0.0714, 0.8901], ["Hf", 0.6156, 0.2615, 0.3835], ["O", 0.4553, 0.9893, 0.551], ["Hf", 0.5142, 0.473, 0.5912], ["O", 0.6656, 0.5933, 0.9616], ["Lu", 0.2328, 0.5239, 0.0867], ["Hf", 0.59, 0.5216, 0.1138], ["O", 0.519, 0.3004, 0.7156], ["O", 0.1874, 0.5888, 0.522], ["Lu", 0.8641, 0.081, 0.458], ["O", 0.9183, 0.304, 0.9503], ["O", 0.1186, 0.6161, 0.7741], ["O", 0.0002, 0.0258, 0.315], ["O", 0.6505, 0.6396, 0.5362], ["Lu", 0.1459, 0.3892, 0.5864], ["Hf", 0.7986, 0.5695, 0.6387], ["O", 0.6385, 0.9665, 0.7501], ["O", 0.3207, 0.9456, 0.9874], ["O", 0.222, 0.0483, 0.4277], ["Hf", 0.3486, 0.7968, 0.1088], ["O", 0.9455, 0.4553, 0.5782], ["O", 0.243, 0.8245, 0.5096], ["O", 0.7494, 0.2153, 0.7878], ["Hf", 0.6468, 0.0007, 0.1429], ["Hf", 0.191, 0.0932, 0.0437], ["Hf", 0.112, 0.7276, 0.6203], ["Hf", 0.9233, 0.9136, 0.1666], ["O", 0.5234, 0.3726, 0.9868], ["O", 0.4603, 0.3132, 0.4718], ["Hf", 0.6943, 0.734, 0.3796], ["O", 0.8888, 0.7605, 0.0606], ["O", 0.417, 0.6565, 0.6175], ["O", 0.8428, 0.5906, 0.3907], ["O", 0.7515, 0.4022, 0.0976], ["O", 0.5526, 0.1045, 0.0131], ["Lu", 0.3246, 0.6255, 0.8037], ["Hf", 0.3485, 0.2888, 0.7927], ["O", 0.0687, 0.2015, 0.1477], ["O", 0.6764, 0.1375, 0.5125], ["O", 0.5508, 0.1195, 0.2655], ["O", 0.2427, 0.2131, 0.6647], ["O", 0.316, 0.2077, 0.9647], ["O", 0.0459, 0.3203, 0.753], ["Hf", 0.1157, 0.886, 0.3774], ["Lu", 0.5542, 0.8094, 0.6265], ["Hf", 0.3415, 0.6795, 0.4287], ["O", 0.6911, 0.6397, 0.2149], ["O", 0.6467, 0.4936, 0.723], ["O", 0.8266, 0.0786, 0.1094], ["O", 0.2415, 0.4455, 0.8998], ["O", 0.9595, 0.4099, 0.2491], ["O", 0.508, 0.7906, 0.4052], ["O", 0.5335, 0.3664, 0.2357], ["O", 0.0004, 0.7747, 0.2789], ["O", 0.4275, 0.0881, 0.7746], ["O", 0.2126, 0.3307, 0.4063], ["Hf", 0.1351, 0.1835, 0.3269], ["Hf", 0.8833, 0.2731, 0.136], ["Hf", 0.8539, 0.8742, 0.6625], ["Lu", 0.4147, 0.9796, 0.3519], ["O", 0.896, 0.0635, 0.6572], ["O", 0.2796, 0.8248, 0.281], ["O", 0.6996, 0.399, 0.4884], ["O", 0.2963, 0.1146, 0.2064], ["O", 0.4931, 0.8959, 0.1731], ["O", 0.456, 0.7911, 0.8208], ["Hf", 0.3608, 0.4112, 0.3303], ["Hf", 0.7605, 0.7466, 0.9191], ["O", 0.2323, 0.7075, 0.9862], ["Hf", 0.4497, 0.2406, 0.0995], ["O", 0.7256, 0.7407, 0.7345], ["Lu", 0.7098, 0.3935, 0.8838], ["Lu", 0.0982, 0.8446, 0.9109], ["O", 0.796, 0.238, 0.315], ["O", 0.8657, 0.5328, 0.8222], ["O", 0.4668, 0.5399, 0.4144], ["O", 0.6562, 0.8822, 0.9887]]}, "structure_after_r2scan": {"lattice_angstrom": [[10.526, 0.012, -0.019], [0.012, 10.559, -0.137], [-0.019, -0.137, 11.126]], "sites_fractional": [["O", 0.0382, 0.5284, 0.0457], ["Hf", 0.8818, 0.4028, 0.4133], ["Hf", 0.9378, 0.1785, 0.8076], ["Hf", 0.501, 0.9569, 0.8862], ["O", 0.3297, 0.4445, 0.6831], ["O", 0.0108, 0.8935, 0.5301], ["O", 0.4241, 0.6311, 0.1063], ["Hf", 0.0363, 0.4772, 0.8732], ["O", 0.7613, 0.8982, 0.2694], ["Lu", 0.2788, 0.0138, 0.6297], ["O", 0.9106, 0.8532, 0.8425], ["O", 0.2659, 0.5693, 0.2874], ["Hf", 0.5986, 0.1324, 0.6691], ["O", 0.9229, 0.7083, 0.6278], ["O", 0.1119, 0.9223, 0.0944], ["O", 0.307, 0.3545, 0.1607], ["O", 0.7442, 0.8789, 0.5148], ["Lu", 0.8997, 0.5935, 0.1886], ["O", 0.9982, 0.2364, 0.4568], ["O", 0.1921, 0.8583, 0.7368], ["O", 0.0715, 0.0723, 0.8976], ["Hf", 0.6211, 0.2616, 0.3808], ["O", 0.4663, 0.0012, 0.5553], ["Hf", 0.5082, 0.4675, 0.5906], ["O", 0.6511, 0.5933, 0.9618], ["Lu", 0.2361, 0.5228, 0.0865], ["Hf", 0.589, 0.529, 0.1168], ["O", 0.5101, 0.2967, 0.7073], ["O", 0.1829, 0.5877, 0.5191], ["Lu", 0.8703, 0.067, 0.4639], ["O", 0.9057, 0.3045, 0.9513], ["O", 0.1171, 0.6194, 0.7713], ["O", 0.0054, 0.0256, 0.3128], ["O", 0.655, 0.6409, 0.5365], ["Lu", 0.1412, 0.382, 0.5852], ["Hf", 0.794, 0.5672, 0.6426], ["O", 0.6477, 0.9689, 0.7462], ["O", 0.329, 0.9474, 0.9862], ["O", 0.2267, 0.0503, 0.4264], ["Hf", 0.3357, 0.8064, 0.1126], ["O", 0.9444, 0.4591, 0.5764], ["O", 0.2452, 0.8268, 0.5136], ["O", 0.7434, 0.2176, 0.7812], ["Hf", 0.6482, 0.9902, 0.1419], ["Hf", 0.1937, 0.0949, 0.0437], ["Hf", 0.1091, 0.7284, 0.6187], ["Hf", 0.9305, 0.9098, 0.1659], ["O", 0.5337, 0.368, 0.9938], ["O", 0.4602, 0.3079, 0.467], ["Hf", 0.7, 0.7364, 0.3835], ["O", 0.8869, 0.7573, 0.0593], ["O", 0.4144, 0.6514, 0.6165], ["O", 0.8438, 0.5915, 0.3804], ["O", 0.7673, 0.4285, 0.1077], ["O", 0.5566, 0.0989, 0.0179], ["Lu", 0.3252, 0.6262, 0.8021], ["Hf", 0.342, 0.2846, 0.7935], ["O", 0.0678, 0.1988, 0.147], ["O", 0.6837, 0.1407, 0.5069], ["O", 0.555, 0.1179, 0.2624], ["O", 0.2313, 0.2077, 0.6697], ["O", 0.3195, 0.2089, 0.9657], ["O", 0.0366, 0.3255, 0.7557], ["Hf", 0.1158, 0.8842, 0.3808], ["Lu", 0.5519, 0.8065, 0.625], ["Hf", 0.3398, 0.6783, 0.4276], ["O", 0.6847, 0.6523, 0.2167], ["O", 0.6417, 0.4892, 0.7228], ["O", 0.8293, 0.0744, 0.1107], ["O", 0.2435, 0.4452, 0.8996], ["O", 0.9737, 0.407, 0.2519], ["O", 0.5081, 0.7923, 0.4112], ["O", 0.5372, 0.3691, 0.2355], ["O", 0.0034, 0.7732, 0.2751], ["O", 0.4244, 0.0866, 0.7747], ["O", 0.2146, 0.329, 0.4083], ["Hf", 0.1365, 0.1823, 0.3229], ["Hf", 0.886, 0.2758, 0.1366], ["Hf", 0.8432, 0.8795, 0.6733], ["Lu", 0.4207, 0.9811, 0.3542], ["O", 0.9012, 0.0651, 0.6603], ["O", 0.2797, 0.8241, 0.2879], ["O", 0.703, 0.4018, 0.4878], ["O", 0.2961, 0.1102, 0.2067], ["O", 0.491, 0.8904, 0.1793], ["O", 0.4544, 0.7944, 0.8097], ["Hf", 0.3599, 0.4087, 0.328], ["Hf", 0.7639, 0.7351, 0.9154], ["O", 0.2343, 0.7067, 0.9806], ["Hf", 0.4558, 0.2396, 0.1006], ["O", 0.7174, 0.7399, 0.7378], ["Lu", 0.7088, 0.396, 0.8856], ["Lu", 0.101, 0.8476, 0.9048], ["O", 0.798, 0.2466, 0.3053], ["O", 0.862, 0.548, 0.8302], ["O", 0.466, 0.5365, 0.4192], ["O", 0.6531, 0.8743, 0.9858]]}, "run_times": ["r²SCAN and HSE06 on the channel's crystal in our DFT code (8 atoms): 26 s on 16 vCPUs (Intel Xeon).", "melt, quench and vibrations of the glass with PET-MAD, 6 runs (97 atoms): 1,562 to 2,015 s each on 4 vCPUs (AMD EPYC).", "r²SCAN relaxation of the glass in our DFT code, 6 runs (97 atoms): 125 to 621 s each on 16 vCPUs (AMD EPYC, Intel Xeon).", "levels of the glass in our DFT code, once with HSE06 and twice with dielectric-dependent PBE0, 6 runs (97 atoms): 399 to 731 s each on 16 vCPUs (AMD EPYC, Intel Xeon).", "melt and quench of the insulator on the channel with PET-MAD, 10 runs (218 atoms): 558 to 1,897 s each on 16 vCPUs (AMD EPYC, Intel Xeon).", "r²SCAN relaxation of the stack in our DFT code, 10 runs (218 atoms): 153 to 348 s each on 16 vCPUs (AMD EPYC, Intel Xeon)."]}